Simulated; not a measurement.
{"formula": "AcZnSnH", "space_group": "P3m1", "property": "band gap", "method": {"name": "HSE06, without phonons or spin–orbit coupling, but for the values that name the coupling", "program": "dft", "known_error": "In our tests on 27 semiconductors to which it gave under 1 eV, HSE06 missed the measured gap by 0.2 eV on average."}, "notes": ["HSE06's band edges were sought on its k-mesh, at points where the ground state's bands lie at or near their edges, and where its own levels pointed to a narrower gap. So a place that symmetry doesn't fix is usually taken from those bands, and is only rough.", "The change that spin–orbit coupling makes to the gap is from HSE06 made self-consistent with it.", "In our tests on 16 gaps under 4 eV, HSE06 with the coupling was 0.2 eV narrower than measured on average, and it can be 1 eV narrower in an ionic crystal.", "Coordinates of k are in the reciprocal axes of the conventional cell."], "values": {"band_gap_eV": 0.67, "gap_type": "indirect", "valence_top_at": "A", "conduction_bottom_at": "near k = (0.41, 0, 0.05)", "least_direct_gap_eV": 1.17, "least_direct_gap_at": "A", "band_gap_with_spin_orbit_eV": 0.5, "least_direct_gap_with_spin_orbit_eV": 0.97}, "structure": {"cell": {"a": 4.542, "c": 4.818}, "sites": [["Ac", "1a", 0, 0, 0], ["Zn", "1b", "1/3", "2/3", 0.4408], ["Sn", "1c", "2/3", "1/3", 0.5287], ["H", "1b", "1/3", "2/3", 0.0687]], "relaxed_in": "r²SCAN", "starting_structure": "a calculated one from the Alexandria database"}, "ground_state": {"method": "r²SCAN", "program": "dft", "energy_above_hull_meV_per_atom": 0, "band_gap_eV": 0.55, "band_gap_with_spin_orbit_eV": 0.4, "magnetic_order": "none"}, "run_times": {"this_property": ["HSE06 single point with band energies, 2 runs (4 atoms): 9 s (4×4×4 k-mesh, bands at 1 k-point) and 16 s (180 k-points, bands at 3 k-points) on 16 vCPUs (AMD EPYC).", "HSE06+SOC single point with band energies (4 atoms, 4×4×4 k-mesh, bands at 1 k-point): 3.0 min on 16 vCPUs (AMD EPYC).", "Together these used 55 vCPU-minutes."]}}